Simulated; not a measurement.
{"material": "amorphous In₉₀Si₁₀ oxide", "family": "amorphous oxide semiconductors", "design": {"base": "In", "second": "Si", "second_percent": 10, "third": null, "third_percent": 0, "fourth": null, "fourth_percent": 0}, "nominal_atomic_percent": {"In": 35.29, "O": 60.78, "Si": 3.92}, "method": "One cell of this glass, which learned potentials quenched from the melt and DFT then relaxed. One cell's values scatter about the glass's. Springs kept the hot anions from pairing. So fast a quench leaves more disorder than a real glass has, and the composition may really crystallise or unmix. VASP then calculated the cells in r²SCAN+rVV10 at one k-point, without spin. A cell counts as relaxed if no force is over 0.15 eV/Å. A learned potential proposes how the ions follow a strain or a field, and directions in which it slides are pinned. That can leave one cell's modulus a fifth too high. The moduli are Voigt's averages, an upper bound. Neighbours are counted within 1.32 times the cation's usual distance to its three nearest anions, and their means are over the cations. The mean bond length averages each kind of bond's median. The formation energy is from the elements' crystals and molecules, whose runs had their own cutoff and k-meshes, with no correction. The electrons' responses are plain r²SCAN's. ε∞ is from our DFT code, by perturbation theory on a 3×3×3 mesh, with the cells as VASP had relaxed them. The ions' part of κ is VASP's, with Born charges from a finite field at one k-point. The spectrum is VASP's, of independent electrons on a 3×3×3 mesh, with the empty bands raised by HSE06's shift. Tauc's line is fitted where α is 30,000 to 200,000 per cm, and no gap is given where it ends well below the cells' lowest transitions. The index is at 633 nm, from our DFT code's ε∞, with that spectrum's dispersion.", "check_against_measurements": {"summary": "Against measurements on dense films and bulk glasses of oxides and oxynitrides, this method's mean error, and its root-mean-square error in a change, were: density 1% low and 5% (45 cases); Young's modulus 18% low and 21% (29 cases); index 1% high and 3% (34 cases); dielectric constant κ 3% low and 37% (76 cases); Tauc gap 13% low and 23% (31 cases, and 1 with no value). Over amorphous materials of all sorts, they were 1% high and 2% for 50 bond lengths, and 1% high and 13% for 53 coordination numbers. No formation energy or thermal conductivity was compared. Those cases had ε∞ from VASP's finite field at one k-point, so the index and κ with our DFT code's ε∞ haven't been compared with measurements.", "properties": {"density": {"bar": "met", "least_change_taken_as_resolved": "12%"}, "Young's modulus": {"bar": "missed, with an error in a change of 21% (23% among films), against a bar of 11% and 64% for predicting no change", "least_change_taken_as_resolved": "26%"}, "refractive index": {"bar": "missed, with an error in a change of 4.1% among films, against a bar of 3.5% and 19% for predicting no change", "least_change_taken_as_resolved": "7%"}, "dielectric constant κ": {"bar": "missed, with an error in a change of 37% (45% among films), against a bar of 15% and 90% for predicting no change", "least_change_taken_as_resolved": "57%"}, "mean bond length": {"bar": "missed, with an error in a change of 2.7% among films, against a bar of 2% and 22% for predicting no change", "least_change_taken_as_resolved": "4%"}, "mean coordination number": {"bar": "missed, with an error in a change of 13% (15% among films), against a bar of 10% and 69% for predicting no change", "least_change_taken_as_resolved": "17%"}}}, "atoms_in_the_cell": {"In": 36, "O": 62, "Si": 4}, "density_g_per_cm3": 6.426, "youngs_modulus_gpa": 96.618, "mean_coordination": 5.55, "mean_bond_length_angstrom": 2.134, "formation_energy_ev_per_atom": -1.912, "static_dielectric_constant": 16.015, "refractive_index": 2.11, "bulk_modulus_gpa": 98.375, "shear_modulus_gpa": 36.151, "electronic_dielectric_constant": 4.203, "hse06_gap_between_levels_at_gamma_ev": 2.188, "failures": [], "structure_from_the_learned_potential": {"cubic_cell_side_angstrom": 11.142, "positions_angstrom": {"In": [[5.581, 9.019, 8.201], [10.514, 3.857, 4.618], [8.744, 10.637, 1.247], [1.553, 6.166, 2.475], [1.229, 2.332, 8.012], [7.999, 7.776, 6.438], [1.987, 1.855, 2.973], [6.6, 0.478, 6.442], [7.459, 4.616, 2.775], [7.557, 5.686, 8.719], [1.614, 4.804, 10.532], [6.54, 9.428, 4.084], [9.071, 2.333, 9.083], [3.24, 11.004, 8.134], [4.381, 3.888, 2.798], [7.121, 2.499, 0.72], [7.643, 3.947, 6.005], [9.874, 5.832, 0.608], [1.518, 7.823, 8.978], [2.135, 5.041, 5.626], [5.254, 2.862, 8.903], [5.301, 6.239, 5.306], [11.064, 9.263, 5.785], [9.46, 8.32, 9.257], [0.225, 0.037, 10.515], [3.094, 1.683, 0.033], [3.879, 5.93, 8.179], [3.774, 8.622, 0.123], [7.227, 7.926, 0.519], [10.481, 2.535, 1.337], [2.862, 8.284, 5.536], [8.999, 7.281, 3.419], [4.62, 5.359, 0.059], [4.289, 2.735, 5.829], [10.841, 5.214, 8.001], [0.821, 9.122, 2.283]], "O": [[0.251, 3.571, 9.353], [4.76, 0.882, 5.032], [3.156, 5.119, 1.611], [10.712, 0.976, 8.366], [6.139, 2.622, 6.898], [9.117, 1.081, 2.559], [8.604, 9.241, 10.883], [5.896, 4.202, 1.255], [4.055, 10.659, 0.705], [5.839, 9.611, 10.346], [8.877, 4.085, 7.867], [7.734, 9.106, 2.377], [8.402, 0.973, 7.456], [0.203, 9.219, 9.778], [8.822, 5.126, 4.379], [6.934, 5.76, 6.681], [3.415, 3.613, 10.196], [8.828, 3.819, 1.169], [8.074, 6.373, 1.832], [4.11, 4.712, 6.514], [3.333, 9.077, 9.174], [1.314, 8.344, 6.977], [1.974, 0.78, 9.515], [2.934, 3.352, 4.359], [2.966, 10.387, 6.147], [7.376, 0.278, 4.44], [3.324, 6.513, 4.514], [2.453, 0.055, 3.719], [4.436, 9.499, 4.23], [9.547, 6.824, 7.688], [8.715, 2.503, 4.891], [10.731, 7.242, 2.109], [4.476, 7.56, 6.964], [3.264, 2.064, 7.564], [1.177, 1.589, 0.853], [7.243, 7.844, 8.465], [7.0, 2.476, 2.889], [10.605, 0.149, 5.862], [3.038, 6.455, 10.06], [1.803, 5.763, 7.658], [5.536, 5.047, 9.218], [0.678, 5.479, 4.232], [6.875, 7.375, 4.481], [6.757, 0.418, 0.775], [5.301, 7.263, 0.542], [5.841, 4.469, 4.237], [0.455, 3.7, 6.467], [8.474, 6.516, 10.382], [2.257, 7.96, 1.398], [10.863, 10.454, 1.311], [0.169, 6.317, 9.892], [0.409, 4.663, 1.096], [1.187, 8.669, 4.228], [4.949, 1.229, 10.234], [9.603, 1.302, 10.89], [6.707, 9.498, 6.255], [5.279, 11.06, 7.948], [9.56, 9.692, 7.584], [9.36, 8.429, 5.011], [0.142, 2.611, 3.247], [3.765, 2.143, 1.934], [7.189, 2.879, 9.829]], "Si": [[8.074, 1.543, 3.702], [5.462, 11.02, 11.066], [3.661, 10.861, 4.715], [9.793, 0.126, 7.248]]}}, "structure_relaxed_by_dft": {"cubic_cell_side_angstrom": 11.062, "positions_angstrom": {"In": [[5.461, 8.943, 8.178], [10.428, 3.76, 4.641], [8.827, 10.622, 1.284], [1.625, 6.118, 2.465], [1.277, 2.3, 8.105], [7.862, 7.626, 6.421], [2.049, 1.72, 2.869], [6.442, 0.415, 6.471], [7.451, 4.697, 2.817], [7.395, 5.557, 8.808], [1.576, 4.59, 10.49], [6.754, 9.349, 4.063], [9.127, 2.495, 9.083], [2.85, 10.574, 7.693], [4.497, 3.691, 2.801], [7.15, 2.544, 0.717], [7.466, 3.944, 5.963], [9.88, 5.835, 0.615], [1.483, 7.785, 9.048], [2.108, 4.824, 5.49], [5.334, 2.939, 8.835], [5.219, 6.279, 5.237], [10.781, 9.296, 5.912], [9.323, 8.314, 9.173], [0.226, 0.029, 10.466], [3.112, 1.553, 10.93], [3.735, 5.798, 8.135], [3.819, 8.712, 0.238], [7.301, 7.948, 0.618], [10.444, 2.54, 1.419], [2.509, 7.92, 5.775], [9.245, 7.219, 3.468], [4.617, 5.514, 0.211], [4.014, 2.386, 5.85], [10.737, 5.286, 7.861], [1.051, 9.22, 2.512]], "O": [[0.084, 3.552, 9.279], [4.679, 0.775, 4.757], [3.189, 4.977, 1.633], [10.576, 1.011, 8.397], [5.935, 2.546, 6.838], [9.055, 1.151, 2.617], [8.557, 9.302, 10.787], [5.921, 4.261, 1.262], [4.09, 10.739, 0.582], [5.895, 9.654, 10.218], [8.802, 4.205, 7.754], [7.945, 9.055, 2.386], [8.209, 1.109, 7.516], [0.136, 9.102, 9.853], [8.822, 5.165, 4.422], [6.705, 5.67, 6.755], [3.039, 3.253, 9.521], [8.809, 3.849, 1.251], [8.151, 6.405, 1.882], [3.768, 4.309, 6.707], [3.374, 8.814, 9.2], [1.37, 9.046, 7.244], [1.998, 0.56, 9.393], [2.968, 3.22, 4.235], [3.411, 9.784, 5.676], [7.357, 0.31, 4.527], [3.24, 6.391, 4.494], [2.457, 10.815, 3.406], [4.806, 9.522, 3.417], [9.694, 7.045, 7.446], [8.62, 2.559, 4.909], [10.818, 7.224, 2.065], [4.392, 7.384, 6.946], [2.474, 1.39, 6.771], [1.204, 1.678, 0.749], [7.152, 7.724, 8.457], [6.898, 2.511, 2.923], [10.369, 0.286, 5.857], [2.943, 6.185, 10.043], [1.732, 6.267, 7.293], [5.371, 5.032, 9.296], [0.641, 5.386, 4.152], [6.848, 7.269, 4.471], [6.825, 0.464, 0.83], [5.348, 7.364, 0.62], [5.831, 4.488, 4.278], [0.463, 3.777, 6.497], [8.477, 6.503, 10.308], [2.374, 7.969, 1.523], [10.944, 10.444, 1.422], [0.197, 6.197, 9.785], [0.435, 4.599, 1.139], [0.927, 8.438, 4.429], [5.182, 1.44, 10.231], [9.517, 1.343, 10.905], [6.572, 9.383, 6.277], [4.921, 10.984, 7.853], [9.357, 9.757, 7.601], [9.106, 8.545, 4.977], [0.233, 2.5, 3.312], [3.781, 2.093, 1.773], [7.279, 3.21, 9.772]], "Si": [[7.98, 1.574, 3.739], [5.569, 11.05, 10.957], [3.851, 10.497, 4.27], [9.598, 0.273, 7.268]]}}, "run_times": ["r²SCAN response to a field in our DFT code, 4 runs (102 atoms): 27 to 30 s each on one H100."]}